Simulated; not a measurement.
{"formula": "HfNiZn2", "space_group": "Cmcm", "property": "optical response and colour of a metal", "method": {"name": "r²SCAN", "program": "dft", "known_error": "In our tests on 21 metals, its reflectance near 633 nm missed the measured one by 4 percentage points in the median, but by 19 to 28 in copper, TiN and AuAl₂, and in an earlier test by 38 in VN."}, "notes": ["The spectrum is that of independent particles, without local fields or spin–orbit coupling. The free electrons' damping isn't calculated, but taken as 0.1 eV. The transitions between bands are smeared by 0.1 eV, and their lifetimes, which would smooth peaks and dips, are left out.", "A reflectance is a flat surface's at normal incidence, and the colour is that of its mirror reflection in daylight. They and ε are means over polarisations. The film is free-standing and has that mean ε, and the sunlight is AM1.5G. The sphere is far smaller than the wavelength, and a value for a range is a mean over photon energy.", "The lowest plasmon is taken as the first energy at which ε₁ rises through zero with an ε₂ under 2, or under 5 if that zero is sharp. The strongest peak of energy loss can lie far higher. Over 8 eV ε₁ often grazes zero, so the plasmon can be many eV wide, and another zero could have counted. Its energy hasn't been tested against measurement."], "structure": {"cell": {"a": 3.96, "b": 8.912, "c": 6.692}, "sites": [["Hf", "4c", 0, 0.0719, 0.25], ["Ni", "4c", 0, 0.7824, 0.25], ["Zn", "8f", 0, 0.3631, 0.0546]], "relaxed_in": "r²SCAN", "starting_structure": "a calculated one from the Alexandria database"}, "values": {"unscreened_plasma_energy_of_free_electrons_eV": 4.39, "least_unscreened_plasma_energy_over_polarisations_eV": 4.19, "polarisation_of_plasmon_and_onset": "none, as they are those of the mean ε", "lowest_plasmon_eV": 15.48, "interband_onset_eV": null, "reflectance_percent": {"450 nm": 56, "550 nm": 53, "633 nm": 55, "650 nm": 55}, "permittivity_at_633_nm": {"ε1": -1.0, "ε2": 20}, "interband_ε2": {"0.5 eV": 76, "0.75 eV": 48, "1 eV": 31, "1.25 eV": 24, "1.5 eV": 22, "2 eV": 20, "3 eV": 14, "5 eV": 7.1}, "plasmonic_quality_−ε1/ε2_at_633_nm": 0.05, "colour_CIELAB": {"L*": 78, "a*": 1, "b*": -2, "C*": 2}, "sunlight_absorbed_by_an_opaque_piece_percent": 40, "daylight_through_a_10_nm_film_percent": 22, "width_of_hyperbolic_range_eV": 0.0, "absorption_of_a_small_sphere_in_water_um2_per_um3": {"400 to 700 nm": 15, "700 to 1350 nm": 5.8}, "mean_interband_ε2_from_800_to_2500_nm": 37}, "ground_state": {"method": "r²SCAN", "program": "dft", "energy_above_hull_meV_per_atom": 34, "magnetic_order": "none"}, "notes_on_the_results": {"notes": ["The free electrons' plasma energy is 4.39 eV (4.6 along a, 4.4 along b and 4.2 along c). The mean ε₁ first rises through zero at 2.13 eV, but with an ε₂ of 19 that is too damped to count as a plasmon. The lowest zero that is sharp, or has little loss, is the plasmon at 15.48 eV.", "The mean ε₂ of the transitions between bands is already over 1 at 0.3 eV, the lowest energy that is looked at, so no onset is given. A clear window, in which it stays under 1 just above the plasmon, is looked for only where the plasmon lies under 5 eV.", "At 633 nm, by axis, ε is −6.1 + 19i along a, 2.1 + 28i along b and 1.0 + 14i along c. Depending on the polarisation, it reflects 60% along a, 58% along b and 46% along c, a contrast of 14 points.", "The absorption of a small sphere of it in water has no strong, clear peak between 0.5 and 5 eV, but rises to 72 μm² per μm³ by 5 eV. The sphere's plasmon needs ε₁ near −3.5 and a small ε₂.", "From 1.19 eV to 2.86 eV, ε₁ is negative for one polarisation and positive for another, and that is the widest of several such stretches. But to count as hyperbolic it has to be larger in size than ε₂ in both, and no such range is 0.05 eV wide. Within that stretch it comes nearest at 2.48 eV, where ε is −4.6 + 12i along a, −6.5 + 28i along b and 6.3 + 17i along c."]}, "run_times": {"this_property": ["r²SCAN single point with independent-particle optics (8 atoms, 540 k-points, 270-point k-mesh for the optics, 127 bands, k·p interpolation between the k-points): 86 s on 4 vCPUs (AMD EPYC)."]}}